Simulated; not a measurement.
{"formula": "TaMnRu2", "space_group": "P4/mmm", "property": "plasma frequency and Fermi velocity", "method": {"name": "r²SCAN", "program": "The DFT code and BoltzTraP2 26.3.1", "known_error": "In our tests on 28 metals, its plasma frequencies missed the measured ones by 13% in the median and were mostly too high, most of all in the magnets Fe and FeSn, at 1.7 and 2.6 times the measured."}, "notes": ["BoltzTraP2 interpolated the bands from 315 irreducible k-points. The sums over the Fermi surface are at 300 K, without spin–orbit coupling. The plasma frequency is Drude's, unscreened. All electrons are taken to have one mean free path λ, which isn't calculated. Correlations that make electrons heavier are left out.", "These are the figures of the magnetic order that is given, and can change much with that order.", "The remaining notes are on the crystal's structure and ground state.", "r²SCAN can give a metal moments that are too large, or that the real one lacks, and can choose the wrong order."], "structure": {"cell": {"a": 4.308, "c": 3.163}, "sites": [["Ta", "1a", 0, 0, 0], ["Mn", "1c", 0.5, 0.5, 0], ["Ru", "2e", 0, 0.5, 0.5]], "relaxed_in": "r²SCAN", "starting_structure": "a calculated one from the Open Quantum Materials Database"}, "values": {"plasma_frequency_eV": 4.17, "rms_fermi_velocity_1e5_m_per_s": 4.92, "resistivity_times_mean_free_path_1e-16_ohm_m2": 16.1, "lowest_plasma_frequency_eV": 4.12, "highest_plasma_frequency_eV": 4.26, "resistivity_times_mean_free_path_along_best_axis_1e-16_ohm_m2": 15.6, "resistivity_times_mean_free_path_along_worst_axis_1e-16_ohm_m2": 16.4, "spin_polarisation_of_current_percent": 4}, "ground_state": {"method": "r²SCAN", "program": "dft", "energy_above_hull_meV_per_atom": 0, "magnetic_order": "ferromagnetic"}, "notes_on_the_results": {"notes": ["The plasma frequency is 4.12 eV in the ab plane and 4.26 along c, with a root mean square of 4.17.", "The resistivity times λ is 16.4 × 10⁻¹⁶ Ω m² in the ab plane and 15.6 along c, with a harmonic mean of 16.1.", "The mean plasma frequency is 3.00 eV for the majority spin and 2.89 eV for the minority spin, which add in squares. In these sums the two spins have 0.32 and 0.08 states per eV and atom, with root-mean-square velocities of 3.95 and 7.74 × 10⁵ m/s. With one relaxation time, the current's spin polarisation is 4%, in favour of the majority spin."]}, "run_times": {"this_property": ["r²SCAN single point with band energies, 3 runs (4 atoms, 3,584 k-points, spin-polarised): from 11 s (bands at 135 k-points) to 15 s (bands at 320 k-points) on 16 vCPUs (AMD EPYC), summing to 40 s.", "BoltzTraP2, band interpolation and Boltzmann transport, 2 runs (4 atoms, 12 bands): 20 s (315 irreducible k-points) and 21 s (135 irreducible k-points) on 4 vCPUs (Intel Xeon).", "Together these used 13 vCPU-minutes."]}}